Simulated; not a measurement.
{"formula": "Fe3Ni2", "space_group": "Pmna", "property": "Bader charges", "method": {"name": "r²SCAN, with Bader's analysis of the density", "program": "our DFT code", "known_error": "In our tests on over 100 crystals, our DFT code's and VASP's mean charges of an element differed by 0.01 e in the median, and by about 0.3 e at most, in perchlorates, where our DFT code's match a calculation with all the electrons."}, "notes": ["Sites are numbered by element in the order of the structure's list, and are given only where an element's atoms differ by 0.05 e or more.", "A Bader charge is not an oxidation state: in a salt it's usually smaller, and in an alloy it also counts how the atoms share the space.", "Our own script averages the atoms' charges, and gives any maximum of the density on a bond between two like atoms of a non-metal or metalloid to those atoms.", "Electrons between the atoms, as in an electride, count as an atom's unless the density has a maximum there.", "The remaining notes are on the crystal's structure and ground state.", "r²SCAN puts the magnetic metals Cr, Fe and Co too low in energy beside many of their compounds, so one that has been made can seem unstable, most of all where that element is among its competing phases.", "r²SCAN can give a metal moments that are too large, or that the real one lacks, and can choose the wrong order."], "caution": "The crystal's structure or ground state is in some doubt; see the notes after the results.", "values": {"mean_charges_e": {"Fe": 0.19, "Ni": -0.28}, "charges_of_unlike_sites_e": {"Fe1": 0.11, "Fe2": 0.23}, "mean_basin_volumes_Å3": {"Fe": 11.2, "Ni": 11.7}}, "structure": {"cell": {"a": 4.078, "b": 2.461, "c": 11.358}, "sites": [["Fe", "2a", 0, 0, 0], ["Fe", "4h", 0, 0.2977, 0.393], ["Ni", "4h", 0, 0.2768, 0.8055]], "relaxed_in": "r²SCAN", "starting_structure": "a calculated one from the Alexandria database"}, "ground_state": {"method": "r²SCAN", "program": "our DFT code", "energy_above_hull_meV_per_atom": 77, "magnetic_order": "ferromagnetic"}, "notes_on_the_results": {"notes": ["The remaining notes are on the crystal's structure and ground state.", "Another structure of this formula, one from the Materials Project in space group P4/mmm, lies 59 meV per atom below the crystal."]}, "run_times": {"this_property": ["Our DFT code, r²SCAN single point with Bader charges (10 atoms, 756 k-points, spin-polarised): 50 s on 16 vCPUs (AMD EPYC)."]}}